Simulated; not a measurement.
{"formula": "C4H10N16O8", "space_group": "P-1", "property": "refractive index and optical absorption", "method": {"name": "r²SCAN+rVV10 by independent particles, moved to HSE06's gap, without excitons, local fields, phonons or spin–orbit coupling", "program": "dft", "known_error": "In our tests on three crystals of molecules or rare-gas atoms the refractive index was 6 to 9% too high, partly because their relaxed cells are denser than the measured ones."}, "notes": ["Local fields, which are strong in a molecule or a molecular ion, would lower the index most along its bonds, and can halve the birefringence, though they hardly changed a carbonate's.", "The onsets rest on HSE06's gap, which is too narrow in such crystals, and leave out excitons, which lower a real edge and so take back much of that error, or reverse it. In our two tests, that gap lay 0.3 and 0.4 eV above the measured edge of absorption.", "Coordinates of k are in the reciprocal axes of the conventional cell.", "The remaining notes are on the crystal's structure and ground state.", "In a crystal of molecules, the gap in r²SCAN+rVV10 was typically 35 to 45% narrower than by G₀W₀ in our tests."], "structure": {"cell": {"a": 6.423, "b": 7.584, "c": 8.376, "alpha": 97.59, "beta": 106.58, "gamma": 111.45}, "sites": [["C", "2i", 0.0277, 0.0429, 0.0892], ["C", "2i", 0.231, 0.1723, 0.3667], ["H", "2i", 0.0616, 0.7885, 0.5936], ["H", "2i", 0.3992, 0.9235, 0.1595], ["H", "2i", 0.4073, 0.3309, 0.618], ["H", "2i", 0.439, 0.7693, 0.4745], ["H", "2i", 0.4758, 0.8466, 0.8524], ["O", "2i", 0.1068, 0.748, 0.3839], ["O", "2i", 0.2388, 0.5021, 0.6972], ["O", "2i", 0.2769, 0.473, 0.1675], ["O", "2i", 0.4153, 0.669, 0.0202], ["N", "2i", 0.0123, 0.169, 0.3235], ["N", "2i", 0.0809, 0.3698, 0.8918], ["N", "2i", 0.0789, 0.3841, 0.7325], ["N", "2i", 0.1163, 0.9119, 0.8491], ["N", "2i", 0.2442, 0.0905, 0.2184], ["N", "2i", 0.2713, 0.5136, 0.0292], ["N", "2i", 0.4027, 0.2346, 0.5196], ["N", "2i", 0.4482, 0.0668, 0.2172]], "relaxed_in": "r²SCAN+rVV10", "starting_structure": "a measured one from the Crystallography Open Database"}, "values": {"refractive_index_at_long_wavelengths": 1.8, "electronic_permittivity": 3.24, "refractive_index_at_589_nm": 1.85, "refractive_index_at_589_nm_by_polarisation": {"at 11° from b": 1.62, "at 32° from a": 1.83, "nearly perpendicular to the ab plane": 2.08}, "birefringence_at_long_wavelengths": 0.398, "birefringence_at_589_nm": 0.461, "abbe_number": 19, "onset_of_direct_absorption_at_1_per_μm_eV": 3.31, "onset_above_band_gap_eV": 0.09, "onset_of_direct_absorption_at_10_per_μm_eV": 4.47, "direct_absorption_at_589_nm_per_μm": 0, "efficiency_of_an_ideal_solar_cell_0.5_μm_thick_by_direct_absorption_percent": 1.3}, "ground_state": {"method": "r²SCAN+rVV10", "program": "dft", "energy_above_hull_meV_per_atom": 557, "magnetic_order": "none"}, "notes_on_the_results": {"notes": ["Every transition is moved up by 0.93 eV, which makes the least direct gap 3.22 eV, as in HSE06. That is also its band gap.", "The transition across r²SCAN+rVV10's least direct gap, at the zone-boundary point k = (0.5, 0, 0), is forbidden or nearly so: its Kane energy 2|p|²/m is under 0.01 eV. The first transition at that point whose mean Kane energy is 1 eV or more lies 1.35 eV higher.", "Some polarisation reaches 1 per μm at 3.27 eV, and each has done so by 4.18 eV. But they don't all reach it at once until 4.52 eV.", "Up to 10 eV, the mean ε₂, smoothed by 0.1 eV, has 7 peaks, of which the lowest in energy and the most prominent are 6.2 at 4.7 eV, 3.3 at 6.6 eV, 3.2 at 7.0 eV and 2.3 at 7.9 eV."]}, "run_times": {"this_property": ["HSE06 single point with band energies (38 atoms, 36 k-points, bands at 6 k-points): 36 s on 16 vCPUs (AMD EPYC).", "r²SCAN+rVV10 single point with independent-particle optics (38 atoms, 60 k-points, 166 bands, k·p interpolation between the k-points): 42 s on 16 vCPUs (AMD EPYC).", "r²SCAN+rVV10 single point with independent-particle optics (38 atoms, 60 k-points, 1 k-point for the optics, 49 empty bands): 23 s on 16 vCPUs (AMD EPYC).", "Together these used 27 vCPU-minutes."]}}